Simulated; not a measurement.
{"material": "amorphous SiO₂/largely crystalline HfO₂ with an oxide layer of 75% Ag and 25% Mg", "family": "dipole layers between amorphous silica and largely crystalline hafnia", "design": {"dopant": "Mg", "codopant": "Ag", "share": 75}, "added_cations_1e14_per_cm2": {"Ag": 5.44, "Mg": 1.81}, "method": "Learned potentials made this structure. NEP89 quenched the two films, and PET-MAD relaxed them, and then, with every mass set to 25 u, melted the middle of the stack at 5000 K, held it at 3200 K for 4.5 ps, cooled it to 1400 K in 9 ps and then to 100 K, and relaxed it. r²SCAN at 500 eV (PAW, Γ point, dipole correction) then relaxed it for up to 12 steps, towards 0.12 eV/Å. Atoms tagged 0 stayed where the potentials put them, and those tagged 2 moved as one body. The undoped stacks' and crystalline oxides' values were calculated beforehand in the DFT code, with the same PAW files. A threshold shift is the vacuum step of a blank, which is the same stack with a layer of HfO₂, less this stack's.", "check_against_measurements": "This method missed its check: for six elements, differences between mean shifts were 0.32 V off, where 0.25 was allowed and predicting no change gives 0.44. That supports a large change's direction, and not its size. The other quantities are unchecked. No measured shift was compared for Ag.", "limits": "There is no silicon channel, gate metal or fixed charge, and the layer was put at the interface by hand. The potentials have no explicit long-range electrostatics. PET-MAD's energies favour large dipoles more than r²SCAN's do, so it probably exaggerates differences between layers. The slab's free faces can set its gap. The melt's height is fixed by an assumed volume for each oxide, which the added thickness mostly repeats.", "note": "This is one small glass. Its step scatters from glass to glass by 0.6 to 1.2 V, depending on the layer, so only the mean of many is a prediction. A state's shares are as the DFT code divides it among the atoms, and another division would give other shares.", "zero_of_the_shifts": "The blank only adds HfO₂ to HfO₂, which should shift nothing, yet its vacuum step lies 0.26 ± 0.05 V from that of the stack with no layer, for an unknown cause. So the zero of these shifts is unsure by about that much, and those from the blank were mostly more negative than the measured ones.", "threshold_shift_of_all_cells_V": {"mean": -0.831, "standard_error": 0.078, "cells": 123, "mean_from_the_stack_with_no_layer": -0.569}, "r2SCAN": {"vacuum_step_hafnia_less_silica_eV": -0.643, "slab_gap_eV": 2.213, "highest_filled_state_shares": {"Si": 0.01, "O": 0.42, "Hf": 0.03, "Ag": 0.55, "Mg": 0.0}, "lowest_empty_state_shares": {"Si": 0.03, "O": 0.44, "Hf": 0.05, "Ag": 0.45, "Mg": 0.03}, "threshold_shift_V": -1.378, "largest_force_left_eV_per_angstrom": 0.077, "dopants": {"Ag": {"effective_coordination_number": 2.82, "oxygen_bond_angstrom": 2.272, "share_of_its_oxygens_on_Si": 0.46, "share_of_its_oxygens_on_Hf": 0.69}, "Mg": {"effective_coordination_number": 4.09, "oxygen_bond_angstrom": 2.007, "share_of_its_oxygens_on_Si": 0.12, "share_of_its_oxygens_on_Hf": 0.88}}, "Si_O_Si_bridges": 46, "oxygens_on_one_Si": 4, "O_O_bonds": 0}, "structure_from_the_learned_potentials": {"cell_angstrom": [10.5, 10.5, 28.0], "elements": "Si O O Si O O Si O O O O O O O O O O O Si Si O Si O O O O Si Si O O Si O O Si Si O Si O Si Si O O O O Si Si O O O O O O O Si Si O O O Si Si Si O O Si O O O Si O O O Si O Hf Hf O Hf O O O Hf O O Hf O O O O O O Hf Hf Hf O O O O Hf O Hf Hf O O Hf Hf O O Hf O Hf Hf O Hf O Hf O Hf O O O O O Hf O O Hf O O O Hf O O O O O O O O O O O Hf O Hf Ag Mg Ag O Ag Ag O O Ag O O Mg Ag", "tags": "1101100101110010011011110110010001000101000001111001001000110110100010101112221221122122211212112222111212211222211211112211221211212112212211121111111111111", "positions_angstrom": [[5.214, 9.658, 10.735], [3.642, 6.798, 9.516], [6.627, 9.704, 5.225], [9.216, 2.515, 11.674], [7.942, 6.058, 12.155], [6.718, 4.893, 7.419], [4.509, 2.993, 8.132], [5.883, 2.922, 8.976], [7.6, 8.615, 7.517], [10.273, 1.314, 12.132], [5.404, 5.832, 11.313], [7.121, 7.072, 9.725], [5.556, 5.339, 5.082], [1.045, 4.351, 5.743], [3.989, 9.844, 9.704], [8.348, 3.036, 8.082], [1.243, 9.675, 5.356], [7.472, 4.6, 10.068], [1.241, 6.173, 10.932], [0.204, 8.68, 6.132], [4.723, 8.299, 11.517], [6.606, 0.987, 12.547], [2.126, 0.272, 12.52], [0.919, 7.455, 9.982], [4.457, 6.346, 7.201], [7.774, 1.76, 11.685], [4.154, 6.849, 11.044], [7.862, 9.688, 6.302], [9.864, 2.401, 6.045], [1.33, 4.752, 10.141], [4.021, 10.445, 8.242], [7.293, 3.114, 5.634], [2.915, 6.08, 5.109], [0.839, 3.242, 9.706], [3.371, 5.82, 8.264], [4.822, 3.277, 6.553], [7.117, 3.914, 8.663], [6.588, 9.529, 9.883], [1.555, 5.878, 5.998], [6.99, 5.927, 10.856], [3.652, 4.265, 8.682], [3.831, 10.454, 5.121], [1.917, 5.953, 7.579], [3.85, 1.557, 8.331], [6.113, 4.17, 6.08], [1.168, 0.74, 11.338], [9.111, 8.749, 9.703], [0.104, 6.022, 12.042], [6.116, 1.886, 13.8], [1.891, 1.73, 5.974], [5.171, 9.845, 7.26], [1.676, 2.069, 10.486], [8.015, 0.734, 6.79], [0.844, 2.901, 6.479], [9.305, 5.434, 12.85], [9.223, 9.119, 5.624], [2.683, 10.059, 7.406], [0.941, 3.118, 8.092], [0.199, 8.815, 9.379], [7.612, 8.505, 9.15], [2.395, 0.167, 5.919], [2.719, 6.391, 11.778], [5.379, 0.522, 11.573], [8.362, 2.306, 6.611], [0.779, 10.092, 10.217], [4.749, 7.971, 5.202], [0.517, 7.113, 5.741], [4.431, 6.442, 5.587], [4.66, 5.725, 17.154], [0.293, 8.938, 7.739], [9.813, 3.016, 10.25], [5.069, 9.499, 5.661], [0.032, 9.103, 17.251], [6.265, 2.34, 18.814], [9.292, 0.279, 17.49], [3.718, 9.14, 21.099], [4.836, 7.392, 21.388], [6.201, 0.389, 22.86], [2.983, 9.07, 17.244], [3.717, 5.645, 21.099], [4.834, 0.39, 21.385], [10.248, 3.827, 19.256], [4.913, 3.919, 19.184], [7.499, 9.134, 22.488], [3.718, 2.143, 21.097], [2.433, 0.344, 18.934], [8.969, 5.638, 21.099], [6.245, 2.135, 20.901], [8.643, 0.384, 22.91], [4.242, 0.36, 15.301], [6.265, 0.306, 15.162], [2.251, 9.139, 22.492], [0.946, 5.513, 18.734], [3.394, 3.892, 22.912], [2.238, 7.154, 18.612], [8.005, 1.775, 18.129], [8.643, 3.883, 22.909], [4.833, 3.893, 21.385], [8.648, 7.386, 22.916], [7.496, 2.134, 22.486], [3.894, 0.401, 17.314], [8.178, 9.427, 18.482], [2.267, 3.869, 18.834], [2.248, 2.141, 22.487], [3.146, 7.091, 16.819], [0.952, 3.891, 22.861], [8.97, 9.134, 21.099], [1.36, 9.08, 18.768], [7.372, 4.193, 18.604], [10.087, 7.386, 21.391], [10.083, 3.886, 21.386], [0.999, 9.129, 20.908], [7.498, 5.635, 22.488], [10.362, 7.354, 19.336], [6.3, 9.021, 18.691], [3.4, 7.393, 22.918], [1.262, 2.058, 18.749], [7.219, 7.095, 17.851], [2.016, 5.319, 16.813], [6.946, 10.11, 13.386], [6.247, 9.132, 20.904], [6.206, 7.386, 22.862], [3.581, 3.783, 17.185], [5.164, 2.211, 17.16], [6.202, 3.889, 22.86], [2.248, 5.641, 22.491], [10.386, 2.089, 17.2], [0.995, 2.134, 20.904], [9.521, 5.904, 14.351], [8.968, 3.624, 17.47], [6.246, 5.636, 20.903], [10.424, 0.387, 19.27], [0.996, 5.635, 20.906], [8.24, 0.281, 15.765], [5.769, 9.7, 16.9], [3.394, 0.392, 22.91], [8.968, 2.134, 21.096], [9.241, 3.796, 12.667], [0.957, 7.386, 22.867], [0.952, 0.391, 22.861], [5.265, 0.39, 19.151], [6.006, 5.72, 18.715], [5.073, 7.465, 19.287], [10.084, 0.385, 21.386], [3.12, 5.232, 13.759], [0.534, 6.037, 15.568], [2.129, 9.075, 13.895], [8.014, 3.741, 15.804], [5.98, 3.833, 15.121], [7.67, 5.979, 15.844], [3.75, 3.781, 15.142], [2.088, 7.277, 15.116], [3.11, 1.877, 13.953], [9.95, 5.624, 17.263], [2.59, 2.009, 17.091], [9.112, 7.665, 17.925], [9.544, 0.628, 14.118]]}, "structure_after_r2SCAN": {"cell_angstrom": [10.5, 10.5, 28.0], "elements": "Si O O Si O O Si O O O O O O O O O O O Si Si O Si O O O O Si Si O O Si O O Si Si O Si O Si Si O O O O Si Si O O O O O O O Si Si O O O Si Si Si O O Si O O O Si O O O Si O Hf Hf O Hf O O O Hf O O Hf O O O O O O Hf Hf Hf O O O O Hf O Hf Hf O O Hf Hf O O Hf O Hf Hf O Hf O Hf O Hf O O O O O Hf O O Hf O O O Hf O O O O O O O O O O O Hf O Hf Ag Mg Ag O Ag Ag O O Ag O O Mg Ag", "tags": "1101100101110010011011110110010001000101000001111001001000110110100010101112221221122122211212112222111212211222211211112211221211212112212211121111111111111", "positions_angstrom": [[5.21, 9.687, 10.716], [3.648, 6.82, 9.495], [6.627, 9.704, 5.225], [9.216, 2.569, 11.63], [7.913, 6.076, 12.132], [6.718, 4.893, 7.419], [4.509, 2.993, 8.132], [5.886, 2.918, 8.963], [7.6, 8.615, 7.517], [10.245, 1.33, 12.032], [5.387, 5.86, 11.272], [7.136, 7.079, 9.699], [5.556, 5.339, 5.082], [1.045, 4.351, 5.743], [3.979, 9.806, 9.68], [8.348, 3.036, 8.082], [1.243, 9.675, 5.356], [7.458, 4.612, 10.058], [1.251, 6.217, 10.884], [0.204, 8.68, 6.132], [4.735, 8.331, 11.514], [6.562, 1.086, 12.436], [2.165, 0.356, 12.44], [0.933, 7.497, 9.939], [4.457, 6.346, 7.201], [7.742, 1.887, 11.605], [4.148, 6.893, 11.025], [7.862, 9.688, 6.302], [9.864, 2.401, 6.045], [1.387, 4.805, 10.088], [4.021, 10.445, 8.242], [7.293, 3.114, 5.634], [2.915, 6.08, 5.109], [0.853, 3.301, 9.696], [3.371, 5.82, 8.264], [4.822, 3.277, 6.553], [7.117, 3.914, 8.663], [6.587, 9.54, 9.866], [1.555, 5.878, 5.998], [6.972, 5.944, 10.832], [3.652, 4.265, 8.682], [3.831, 10.454, 5.121], [1.917, 5.953, 7.579], [3.85, 1.557, 8.331], [6.113, 4.17, 6.08], [1.172, 0.795, 11.287], [9.111, 8.788, 9.701], [0.07, 6.042, 11.929], [5.968, 1.955, 13.658], [1.891, 1.73, 5.974], [5.171, 9.845, 7.26], [1.684, 2.125, 10.453], [8.015, 0.734, 6.79], [0.844, 2.901, 6.479], [9.3, 5.466, 12.773], [9.223, 9.119, 5.624], [2.683, 10.059, 7.406], [0.941, 3.118, 8.092], [0.2, 8.853, 9.373], [7.617, 8.521, 9.151], [2.395, 0.167, 5.919], [2.705, 6.458, 11.744], [5.348, 0.607, 11.444], [8.362, 2.306, 6.611], [0.786, 10.141, 10.171], [4.749, 7.971, 5.202], [0.517, 7.113, 5.741], [4.431, 6.442, 5.587], [4.703, 5.715, 16.908], [0.293, 8.938, 7.739], [9.824, 3.119, 10.227], [5.069, 9.499, 5.661], [0.016, 9.026, 16.964], [6.326, 2.214, 18.492], [9.31, 0.224, 17.214], [3.714, 9.06, 20.825], [4.831, 7.312, 21.114], [6.196, 0.309, 22.586], [2.881, 9.047, 17.018], [3.712, 5.565, 20.826], [4.829, 0.311, 21.111], [10.246, 3.767, 18.996], [4.912, 3.77, 18.766], [7.495, 9.054, 22.215], [3.714, 2.063, 20.824], [2.433, 0.289, 18.711], [8.964, 5.558, 20.826], [6.24, 2.055, 20.628], [8.639, 0.305, 22.636], [4.113, 0.18, 15.063], [6.134, 0.396, 15.088], [2.246, 9.059, 22.218], [0.924, 5.49, 18.502], [3.39, 3.812, 22.638], [2.235, 7.116, 18.393], [8.131, 1.74, 17.97], [8.639, 3.803, 22.635], [4.829, 3.813, 21.112], [8.644, 7.306, 22.642], [7.491, 2.054, 22.212], [3.885, 0.294, 17.111], [8.165, 9.388, 18.207], [2.237, 3.857, 18.635], [2.243, 2.061, 22.214], [3.213, 7.11, 16.636], [0.947, 3.811, 22.588], [8.966, 9.054, 20.825], [1.324, 9.038, 18.515], [7.384, 4.104, 18.323], [10.083, 7.306, 21.117], [10.079, 3.806, 21.112], [0.994, 9.05, 20.634], [7.494, 5.555, 22.215], [10.34, 7.303, 19.068], [6.306, 8.924, 18.434], [3.395, 7.313, 22.644], [1.293, 2.007, 18.508], [7.249, 7.017, 17.656], [2.057, 5.312, 16.606], [6.976, 10.234, 13.234], [6.242, 9.052, 20.63], [6.202, 7.306, 22.588], [3.529, 3.884, 17.002], [5.56, 1.759, 16.688], [6.197, 3.809, 22.586], [2.243, 5.561, 22.218], [10.469, 2.019, 16.922], [0.99, 2.055, 20.63], [9.544, 6.008, 14.24], [9.025, 3.564, 17.216], [6.242, 5.556, 20.63], [10.44, 0.302, 18.996], [0.992, 5.555, 20.632], [8.136, 0.179, 15.61], [5.653, 9.471, 16.65], [3.39, 0.312, 22.636], [8.963, 2.054, 20.822], [9.267, 3.831, 12.646], [0.952, 7.306, 22.593], [0.948, 0.311, 22.587], [5.266, 0.311, 18.888], [6.048, 5.632, 18.455], [5.063, 7.371, 19.017], [10.08, 0.305, 21.112], [3.154, 5.214, 13.628], [0.588, 6.095, 15.382], [2.332, 9.195, 13.896], [8.081, 3.734, 15.561], [6.05, 3.896, 14.97], [7.664, 6.052, 15.564], [3.833, 3.771, 14.99], [2.191, 7.244, 14.932], [3.186, 1.977, 13.734], [9.971, 5.57, 17.021], [2.782, 2.016, 16.96], [9.112, 7.642, 17.65], [9.376, 0.364, 13.863]]}, "run_times": ["melt and quench of 2 cells with the learned potential PET-MAD, 64 runs (157 atoms): 2,581 to 6,597 s each on 4 vCPUs (AMD EPYC, Intel Xeon).", "r²SCAN relaxation, 125 runs (157 atoms): 120 to 1,118 s each on 16 vCPUs (AMD EPYC, Intel Xeon).", "HSE06 single point, 4 runs (157 atoms): 373 to 488 s each on 16 vCPUs (AMD EPYC)."]}